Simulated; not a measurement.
{"formula": "YAgSe2", "space_group": "P2_12_12_1", "property": "piezoelectric response", "method": {"name": "r²SCAN, from the Berry phases and stresses of strained cells, the Born charges and the vibrations at Γ, at 0 K", "program": "dft", "known_error": "In our tests of r²SCAN on three crystals like wurtzite, d₃₃ was 2 to 20% from the measured one, and a soft crystal's coefficients, or those whose electrons' and atoms' parts largely cancel, can be much further off."}, "notes": ["The coefficients are the independent ones of one domain, in Voigt's notation, with x along a and y in the plane of a and b. e is for a held strain, and d for a free crystal.", "The remaining notes are on the crystal's structure and ground state.", "A real form can lie above another if it is made at high pressure or temperature. DFT can also misrank two forms, as r²SCAN puts rutile above anatase, and hcp Co above bcc.", "r²SCAN puts Cu's and Ag's filled d levels too high, so such a compound's gap is typically 0.6 to 1.1 eV too narrow, and can close."], "caution": "Some of these results are doubtful; see the notes after them.", "values": {"largest_longitudinal_e_C_per_m2": 0.04, "largest_longitudinal_d_pC_per_N": 1.0, "largest_shear_d_pC_per_N": 5.1, "size_of_hydrostatic_d_pC_per_N": 0.0, "largest_longitudinal_g_mV_m_per_N": 6.9, "largest_thickness_coupling_k2_percent": 0.0, "largest_shear_thickness_coupling_k2_percent": 0.2, "largest_clamped_film_e31f_C_per_m2": 0.12, "largest_harvesting_figure_GPa": 0.1, "e_C_per_m2": {"e14": 0.04, "e25": -0.04, "e36": -0.12}, "d_pC_per_N": {"d14": 1.4, "d25": -1.4, "d36": -5.1}, "elastic_constants_GPa": {"C11": 79.1, "C12": 38.2, "C13": 44.4, "C22": 81.7, "C23": 47.2, "C33": 98.5, "C44": 28.8, "C55": 27.7, "C66": 22.7}}, "structure": {"cell": {"a": 4.243, "b": 6.821, "c": 13.787}, "sites": [["Ag", "4a", 0.005, 0.2051, 0.3743], ["Y", "4a", 0.2302, 0.7055, 0.3725], ["Se", "4a", 0.2305, 0.5905, 0.7262], ["Se", "4a", 0.2349, 0.991, 0.5258]], "relaxed_in": "r²SCAN", "starting_structure": "a calculated one from the Materials Project"}, "ground_state": {"method": "r²SCAN", "program": "dft", "energy_above_hull_meV_per_atom": 10, "magnetic_order": "none"}, "notes_on_the_results": {"notes": ["The longitudinal e is largest in size along (x, y, z) = (0.58, 0.58, 0.58), at −0.04 C/m². Of that, +0.19 comes from the electrons with the atoms held, and −0.23 from the atoms' shifts, to which the vibration at 134 cm⁻¹ (80% Se and 11% Y, by kinetic energy) gives −0.14.", "A plate's most nearly longitudinal thickness vibration has a coupling k² of under 0.1%, however the plate is cut. A shear thickness vibration's k² is up to 0.2%, with the normal along (x, y, z) = (0.00, 0.74, 0.68). Its motion is along (x, y, z) = (1.00, 0.00, 0.00), with an e of 0.08 C/m² in size and a stiffness at zero field of 25.0 GPa. The static permittivity along that normal is 15.6.", "In a film that its substrate holds in the plane, the transverse coefficient e₃₁,f, which is the charge on its faces for a stretch in the plane, is up to 0.12 C/m² in size, with the film's normal along c. With that normal, e₃₁,f is −0.12 C/m² for a stretch along (x, y, z) = (0.71, 0.71, 0.00), against +0.12 for one across that. Of the −0.12, +0.13 comes from the electrons with the atoms held, and −0.25 from the atoms' shifts, to which the vibration at 134 cm⁻¹ (80% Se and 11% Y, by kinetic energy) gives −0.35. The harvesting figure e₃₁,f²/ε is up to 0.1 GPa, with the normal along c, where the film's relative permittivity is 16.8.", "In size, the largest longitudinal d is 1.0 pC/N, along (x, y, z) = (0.58, 0.58, 0.58). The largest voltage coefficient g of a plate with electrodes on its faces, which is d over the free crystal's permittivity, both along its normal, is 6.9 mV m/N, along (x, y, z) = (0.58, 0.58, 0.57). The largest shear coefficient of any cut is 5.1 pC/N in size, with the field along c, and the shear in the plane normal to the field. The crystal isn't polar, so an equal pressure on all sides gives no polarisation.", "The electrons' and the atoms' parts largely cancel, so e and the figures that follow from it are rough.", "The remaining notes are on the crystal's structure and ground state.", "The crystal lies 10 meV per atom above another structure of this formula, one built by analogy with a form of YAgTe₂, in space group P-42_1m."]}, "run_times": {"this_property": ["r²SCAN DFPT Γ-point phonons, permittivity and Born charges with their ground state (16 atoms, 48 k-points, further k-points of its own for the field's response): 3.0 min on 16 vCPUs (AMD EPYC).", "r²SCAN single point with Berry-phase polarisation (16 atoms, 120 k-points): 3.0 min on 4 vCPUs (AMD EPYC).", "r²SCAN single point with Berry-phase polarisation, 6 runs (16 atoms, 120 k-points): 93 s to 1.7 min each on 16 vCPUs (AMD EPYC), summing to 9.7 min.", "Together these used 3.6 vCPU-hours."]}}